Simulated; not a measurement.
{"material": "amorphous SiO₂/largely crystalline HfO₂ with an oxide layer of 75% P and 25% Ba", "family": "dipole layers between amorphous silica and largely crystalline hafnia", "design": {"dopant": "P", "codopant": "Ba", "share": 25}, "added_cations_1e14_per_cm2": {"Ba": 1.81, "P": 5.44}, "method": "Learned potentials made this structure. NEP89 quenched the two films, and PET-MAD relaxed them, and then, with every mass set to 25 u, melted the middle of the stack at 5000 K, held it at 3200 K for 4.5 ps, cooled it to 1400 K in 9 ps and then to 100 K, and relaxed it. r²SCAN at 500 eV (PAW, Γ point, dipole correction) then relaxed it for up to 12 steps, towards 0.12 eV/Å. Atoms tagged 0 stayed where the potentials put them, and those tagged 2 moved as one body. The undoped stacks' and crystalline oxides' values were calculated beforehand in the DFT code, with the same PAW files. A threshold shift is the vacuum step of a blank, which is the same stack with a layer of HfO₂, less this stack's. In trials with P alone, no chain of bonds joined the silica to the hafnia in 3 of 16 cells. The shift of such a cell is that of two separate faces with the oxide between them, and not of a bonded gate stack.", "check_against_measurements": "This method missed its check: for six elements, differences between mean shifts were 0.32 V off, where 0.25 was allowed and predicting no change gives 0.44. That supports a large change's direction, and not its size. The other quantities are unchecked. No measured shift was compared for Ba. No measured shift was compared for P.", "limits": "There is no silicon channel, gate metal or fixed charge, and the layer was put at the interface by hand. The potentials have no explicit long-range electrostatics. PET-MAD's energies favour large dipoles more than r²SCAN's do, so it probably exaggerates differences between layers. The slab's free faces can set its gap. The melt's height is fixed by an assumed volume for each oxide, which the added thickness mostly repeats.", "note": "This is one small glass. Its step scatters from glass to glass by 0.6 to 1.2 V, depending on the layer, so only the mean of many is a prediction. A state's shares are as the DFT code divides it among the atoms, and another division would give other shares.", "zero_of_the_shifts": "The blank only adds HfO₂ to HfO₂, which should shift nothing, yet its vacuum step lies 0.26 ± 0.05 V from that of the stack with no layer, for an unknown cause. So the zero of these shifts is unsure by about that much, and those from the blank were mostly more negative than the measured ones.", "threshold_shift_of_all_cells_V": {"mean": -0.817, "standard_error": 0.097, "cells": 127, "mean_from_the_stack_with_no_layer": -0.553}, "r2SCAN": {"vacuum_step_hafnia_less_silica_eV": -0.207, "slab_gap_eV": 3.926, "highest_filled_state_shares": {"O": 0.94, "Si": 0.0, "Hf": 0.06, "Ba": 0.0, "P": 0.0}, "lowest_empty_state_shares": {"O": 0.71, "Si": 0.25, "Hf": 0.0, "Ba": 0.0, "P": 0.04}, "threshold_shift_V": -1.088, "largest_force_left_eV_per_angstrom": 5.98, "dopants": {"Ba": {"effective_coordination_number": 6.7, "oxygen_bond_angstrom": 2.776, "share_of_its_oxygens_on_Si": 0.2, "share_of_its_oxygens_on_Hf": 0.47}, "P": {"effective_coordination_number": 3.9, "oxygen_bond_angstrom": 1.544, "share_of_its_oxygens_on_Si": 0.3, "share_of_its_oxygens_on_Hf": 0.48}}, "Si_O_Si_bridges": 44, "oxygens_on_one_Si": 8, "O_O_bonds": 0}, "structure_from_the_learned_potentials": {"cell_angstrom": [10.5, 10.5, 30.0], "elements": "O O Si O O O O Si O O O Si O O O Si O Si Si O O O O O O O Si O Si Si O O O Si O O Si O Si O Si O O O O Si O O Si O Si O O O O Si O O Si O O Si Si O O Si Si O Si Si O O O O Hf O O O O O O O O O Hf Hf O Hf Hf O O Hf O Hf O O O Hf O Hf Hf O O O O O O Hf Hf O O O Hf Hf O O Hf O Hf O O Hf O O O Hf O O O O Hf Hf O Hf O O O Hf O O O O Hf Hf O O O O O O Ba O O O P O P O O O P P O P O O Ba O P", "tags": "1000100110000110010010110010011010101111100110011111001110000100111100112212111222122212111221121121212122212211121212112222122111122211211121211111111111111111111111111", "positions_angstrom": [[4.099, 8.662, 10.238], [10.329, 9.98, 5.423], [3.38, 1.358, 6.126], [6.757, 5.049, 8.32], [0.779, 9.524, 9.925], [6.169, 8.656, 5.623], [4.841, 9.188, 7.805], [2.597, 7.985, 13.015], [5.306, 2.327, 12.169], [3.032, 5.545, 5.198], [8.821, 7.913, 5.499], [7.364, 7.682, 6.166], [7.902, 3.769, 6.351], [7.863, 7.344, 10.354], [3.228, 2.054, 10.54], [0.332, 0.782, 6.242], [10.494, 8.426, 7.531], [4.123, 2.068, 9.169], [10.331, 9.633, 8.621], [9.469, 2.91, 8.347], [9.391, 5.105, 10.445], [4.723, 3.605, 8.947], [4.874, 6.024, 9.951], [5.059, 0.761, 9.522], [10.488, 4.592, 6.643], [1.016, 7.548, 5.232], [10.085, 3.765, 9.641], [3.54, 8.05, 5.86], [9.413, 3.357, 6.787], [4.43, 7.226, 10.934], [0.092, 2.51, 13.288], [0.295, 0.471, 7.845], [10.282, 2.62, 10.736], [10.304, 8.426, 5.901], [3.157, 6.955, 11.87], [1.853, 0.997, 5.806], [0.306, 9.321, 11.462], [7.589, 9.048, 12.463], [3.703, 2.06, 12.125], [6.82, 3.941, 13.628], [1.497, 3.21, 13.826], [9.912, 2.078, 5.919], [6.963, 6.157, 5.863], [6.619, 4.125, 10.836], [0.916, 4.534, 9.122], [3.625, 4.202, 5.964], [1.872, 6.428, 7.364], [10.025, 0.21, 11.926], [7.679, 8.536, 9.158], [1.527, 9.063, 12.461], [5.763, 4.684, 9.566], [2.687, 3.17, 12.73], [3.558, 1.579, 7.733], [3.666, 2.724, 5.275], [3.366, 0.71, 13.023], [5.001, 9.67, 9.318], [2.933, 10.066, 15.361], [4.324, 0.111, 5.659], [2.386, 6.914, 5.88], [5.187, 4.408, 6.332], [7.48, 7.823, 7.766], [9.156, 6.52, 11.138], [4.714, 9.126, 6.204], [2.556, 3.998, 7.188], [10.161, 7.747, 11.362], [9.715, 1.846, 12.051], [6.713, 3.218, 12.243], [1.326, 4.762, 14.312], [6.7, 4.818, 6.709], [1.29, 4.928, 7.599], [2.994, 1.418, 17.218], [8.831, 9.63, 9.18], [6.327, 5.75, 24.738], [1.077, 8.504, 22.977], [2.64, 3.698, 19.129], [1.069, 5.776, 22.786], [3.781, 5.5, 14.53], [8.72, 9.966, 19.084], [6.439, 6.66, 19.834], [4.581, 8.506, 22.965], [4.58, 0.53, 22.78], [6.328, 0.5, 24.733], [9.787, 4.576, 21.18], [2.825, 5.751, 24.732], [9.83, 9.624, 23.275], [8.075, 1.786, 24.37], [2.724, 4.805, 21.055], [8.076, 7.035, 24.367], [1.01, 0.612, 20.742], [4.467, 3.19, 19.876], [1.435, 7.657, 20.018], [4.577, 1.788, 24.364], [4.576, 3.254, 22.975], [4.341, 1.218, 20.626], [3.996, 7.273, 20.041], [9.827, 8.188, 24.802], [7.565, 1.762, 18.662], [7.909, 0.591, 20.635], [6.325, 8.191, 24.789], [4.758, 5.376, 20.438], [4.577, 7.04, 24.359], [4.031, 8.253, 17.65], [6.325, 2.941, 24.799], [6.409, 4.511, 21.23], [1.073, 3.251, 22.974], [9.824, 5.746, 24.738], [8.083, 8.5, 22.977], [9.599, 0.967, 18.08], [9.822, 4.37, 23.267], [9.824, 2.939, 24.795], [4.309, 10.378, 19.071], [9.479, 6.947, 20.192], [5.489, 8.534, 19.395], [2.824, 4.372, 23.267], [9.979, 9.706, 21.179], [2.83, 8.19, 24.788], [2.631, 6.89, 18.413], [9.83, 0.498, 24.746], [0.768, 5.914, 20.75], [3.946, 5.219, 18.5], [2.824, 2.94, 24.794], [2.83, 9.623, 23.263], [8.082, 0.525, 22.789], [4.578, 5.775, 22.782], [1.43, 8.386, 17.632], [1.075, 1.787, 24.366], [2.831, 0.499, 24.731], [8.007, 4.322, 18.879], [9.776, 1.643, 20.037], [6.269, 1.573, 20.958], [8.024, 5.527, 20.531], [6.327, 4.372, 23.269], [8.073, 3.247, 22.975], [1.074, 7.037, 24.366], [6.473, 9.497, 20.922], [0.909, 10.418, 18.823], [8.074, 5.775, 22.785], [10.254, 8.549, 19.153], [1.327, 5.281, 18.97], [2.803, 10.201, 21.219], [1.072, 0.528, 22.785], [6.748, 8.788, 17.842], [6.334, 9.623, 23.264], [2.824, 9.841, 17.551], [2.075, 2.4, 15.098], [8.466, 10.185, 16.551], [5.766, 7.285, 11.968], [8.131, 6.494, 12.472], [6.651, 3.434, 16.941], [7.495, 7.965, 15.624], [6.106, 5.702, 15.738], [9.044, 2.772, 17.123], [2.155, 6.012, 16.408], [0.567, 1.082, 16.534], [7.758, 3.138, 17.947], [3.909, 8.846, 13.466], [7.96, 8.712, 16.861], [9.133, 7.951, 17.537], [8.098, 2.17, 12.166], [2.291, 2.079, 20.266], [2.38, 5.817, 14.952], [7.223, 7.711, 12.049], [1.477, 3.291, 17.406], [3.906, 10.26, 14.214], [1.885, 7.135, 14.181], [5.277, 0.183, 14.572], [7.324, 1.539, 15.105], [6.458, 9.248, 9.829], [1.746, 2.046, 16.595]]}, "structure_after_r2SCAN": {"cell_angstrom": [10.5, 10.5, 30.0], "elements": "O O Si O O O O Si O O O Si O O O Si O Si Si O O O O O O O Si O Si Si O O O Si O O Si O Si O Si O O O O Si O O Si O Si O O O O Si O O Si O O Si Si O O Si Si O Si Si O O O O Hf O O O O O O O O O Hf Hf O Hf Hf O O Hf O Hf O O O Hf O Hf Hf O O O O O O Hf Hf O O O Hf Hf O O Hf O Hf O O Hf O O O Hf O O O O Hf Hf O Hf O O O Hf O O O O Hf Hf O O O O O O Ba O O O P O P O O O P P O P O O Ba O P", "tags": "1000100110000110010010110010011010101111100110011111001110000100111100112212111222122212111221121121212122212211121212112222122111122211211121211111111111111111111111111", "positions_angstrom": [[4.269, 8.715, 10.363], [10.329, 9.98, 5.423], [3.38, 1.358, 6.126], [6.757, 5.049, 8.32], [0.799, 9.399, 9.882], [6.169, 8.656, 5.623], [4.841, 9.188, 7.805], [2.447, 7.762, 12.785], [5.178, 2.176, 12.018], [3.032, 5.545, 5.198], [8.821, 7.913, 5.499], [7.364, 7.682, 6.166], [7.902, 3.769, 6.351], [8.02, 7.084, 10.131], [3.184, 1.8, 10.393], [0.332, 0.782, 6.242], [10.494, 8.426, 7.531], [4.202, 2.026, 9.137], [10.331, 9.633, 8.621], [9.469, 2.91, 8.347], [9.388, 4.966, 10.546], [4.723, 3.605, 8.947], [4.998, 6.123, 9.934], [5.239, 0.77, 9.412], [10.488, 4.592, 6.643], [1.016, 7.548, 5.232], [10.088, 3.736, 9.661], [3.54, 8.05, 5.86], [9.413, 3.357, 6.787], [4.589, 7.247, 11.031], [-0.289, 2.233, 13.07], [0.295, 0.471, 7.845], [10.329, 2.467, 10.606], [10.304, 8.426, 5.901], [3.125, 6.839, 11.643], [1.853, 0.997, 5.806], [0.211, 9.15, 11.379], [7.474, 8.943, 12.752], [3.598, 1.786, 11.987], [6.894, 3.48, 13.5], [1.145, 2.867, 13.511], [9.912, 2.078, 5.919], [6.963, 6.157, 5.863], [6.539, 4.139, 10.826], [0.908, 4.527, 9.117], [3.625, 4.202, 5.964], [1.872, 6.428, 7.364], [9.847, 0.002, 11.73], [7.758, 8.349, 9.24], [1.458, 8.954, 12.363], [5.747, 4.726, 9.553], [2.438, 2.745, 12.556], [3.558, 1.579, 7.733], [3.666, 2.724, 5.275], [3.368, 0.402, 12.858], [5.145, 9.649, 9.329], [2.477, 9.798, 15.053], [4.324, 0.111, 5.659], [2.386, 6.914, 5.88], [5.187, 4.408, 6.332], [7.48, 7.823, 7.766], [8.984, 6.458, 11.076], [4.714, 9.126, 6.204], [2.556, 3.998, 7.188], [10.1, 7.61, 11.355], [9.511, 1.62, 11.727], [6.624, 3.037, 12.049], [0.986, 4.464, 13.743], [6.7, 4.818, 6.709], [1.29, 4.928, 7.599], [2.003, 0.926, 16.953], [8.841, 9.541, 9.173], [5.385, 4.979, 24.072], [0.134, 7.733, 22.311], [1.741, 2.965, 18.524], [0.126, 5.006, 22.12], [3.434, 5.143, 14.351], [7.778, 9.195, 18.359], [5.534, 5.873, 18.955], [3.638, 7.735, 22.3], [3.637, -0.24, 22.115], [5.385, -0.271, 24.067], [8.847, 3.842, 20.493], [1.882, 4.981, 24.066], [8.887, 8.853, 22.609], [7.133, 1.016, 23.704], [1.8, 4.108, 20.405], [7.133, 6.265, 23.702], [0.124, -0.086, 20.105], [3.564, 2.461, 19.248], [0.481, 6.966, 19.444], [3.634, 1.018, 23.698], [3.633, 2.484, 22.309], [3.43, 0.533, 20.038], [3.141, 6.625, 19.472], [8.884, 7.418, 24.136], [6.648, 0.986, 18.081], [6.985, -0.177, 19.98], [5.382, 7.42, 24.124], [3.822, 4.677, 19.852], [3.634, 6.27, 23.693], [3.224, 7.592, 17.073], [5.382, 2.17, 24.133], [5.47, 3.816, 20.564], [0.13, 2.481, 22.309], [8.882, 4.976, 24.072], [7.14, 7.73, 22.311], [8.732, 0.253, 17.488], [8.88, 3.6, 22.602], [8.881, 2.168, 24.129], [3.508, 9.706, 18.451], [8.516, 6.199, 19.431], [4.629, 7.773, 18.713], [1.881, 3.601, 22.602], [9.053, 8.929, 20.468], [1.888, 7.42, 24.123], [1.733, 6.255, 17.862], [8.888, -0.272, 24.081], [-0.166, 5.19, 20.097], [3.058, 4.539, 17.909], [1.882, 2.169, 24.129], [1.887, 8.852, 22.598], [7.14, -0.246, 22.124], [3.636, 5.005, 22.116], [0.648, 7.782, 17.05], [0.133, 1.016, 23.701], [1.889, -0.272, 24.066], [7.04, 3.566, 18.216], [8.834, 0.875, 19.434], [5.344, 0.799, 20.362], [7.106, 4.768, 19.881], [5.384, 3.601, 22.603], [7.131, 2.477, 22.309], [0.131, 6.267, 23.7], [5.608, 8.702, 20.232], [-0.012, 9.778, 18.155], [7.132, 5.004, 22.12], [9.321, 7.821, 18.536], [0.477, 4.634, 18.344], [1.878, 9.472, 20.501], [0.13, -0.242, 22.12], [5.903, 7.882, 16.846], [5.391, 8.853, 22.598], [2.035, 9.266, 17.049], [1.536, 2.04, 14.847], [7.707, 9.512, 15.878], [5.749, 7.158, 12.238], [8.181, 6.341, 12.56], [5.717, 2.558, 16.322], [6.813, 7.462, 14.594], [5.344, 5.173, 16.177], [8.131, 2.033, 16.569], [1.446, 5.473, 15.935], [-0.22, 0.461, 15.811], [6.807, 2.333, 17.336], [3.756, 8.522, 13.408], [7.188, 8.069, 16.076], [8.303, 7.222, 16.688], [7.912, 1.94, 11.629], [1.329, 1.457, 19.781], [1.98, 5.449, 14.522], [7.101, 7.496, 13.0], [0.358, 2.656, 16.923], [3.672, 9.94, 14.102], [1.643, 6.839, 13.815], [4.961, -0.188, 14.711], [7.182, 0.998, 14.275], [6.568, 9.175, 9.861], [0.85, 1.487, 16.134]]}, "run_times": ["melt and quench of 2 cells with the learned potential PET-MAD, 64 runs (169 atoms): 2,009 to 7,471 s each on 4 vCPUs (AMD EPYC, Intel Xeon).", "r²SCAN relaxation, 128 runs (169 atoms): 152 to 1,384 s each on 16 vCPUs (AMD EPYC, Intel Xeon).", "HSE06 single point, 4 runs (169 atoms): 619 to 763 s each on 16 vCPUs (AMD EPYC)."]}